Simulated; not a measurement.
{"formula": "Co0.25Ga0.75Pt3", "space_group": "Pm-3m", "property": "random alloy", "of": {"alloy": "Co1-xGaxPt3", "x": 0.75}, "method": {"name": "r²SCAN on a special quasirandom cell of 64 atoms, at 0 K and without the entropy of mixing", "program": "The DFT code, and icet 4.0 for the arrangement", "known_error": "We have no test on such alloys, and in our tests on eight alloys of two metals, the mixing energy missed the measured or fitted one by 17 meV per atom on average, and by 48 in Cu–Au."}, "notes": ["In our tests on metals, r²SCAN made strong magnets' moments 14% too large on average, and gave moments to many that have no magnetic order, which can also shift a mixing energy.", "The cell holds only 4 Co atoms, so it is a rough stand-in for a random alloy.", "The distances are means over each shared site's 12 nearest atoms.", "r²SCAN puts the magnetic metals Cr, Fe and Co too low in energy beside many of their compounds, so one that has been made can seem unstable, most of all where that element is among its competing phases. In our tests, the formation energies of CoSb, Co₂P, Zr₂Co, HfCo₂, FeGe, FeSi and Cr₃Si lay about 0.1 to 0.2 eV per atom above measured ones, but those of Pt's alloys with Cr or Fe (CrPt₃, FePt, FePt₃ and Fe₃Pt) lay about as far below."], "values": {"mixing_energy_meV_per_atom": 14.3, "interaction_parameter_eV_per_shared_site": 0.305, "formation_energy_eV_per_atom": -0.363, "net_spin_moment_μB_per_atom": 0.21, "mean_sizes_of_spin_moments_in_atomic_spheres_μB": {"Co": 2.39, "Pt": 0.09}, "density_g_per_cm3": 18.25, "volume_Å3_per_atom": 14.83, "volume_above_vegards_law_percent": 0.1, "mean_nearest_neighbour_distances_Å": {"Co–Pt": 2.75, "Ga–Pt": 2.76}}, "structure": {"cell": {"a": 3.9}, "sites": [[{"Co": 0.25, "Ga": 0.75}, "1a", 0, 0, 0], ["Pt", "3c", 0, 0.5, 0.5]], "relaxed_in": "r²SCAN", "starting_structure": "one between the relaxed CoPt3 and Pt3Ga, both begun in the structure of CoPt3, which is a measured one from the Crystallography Open Database"}, "ground_state": {"method": "r²SCAN", "program": "dft", "energy_above_hull_meV_per_atom": 29}, "notes_on_the_results": {"notes": ["By a learned potential, Pt3Ga would distort in this structure and gain 8 meV per atom. Its energy and volume leave that out, while the alloy's cell was free to distort, so the mixing energy may be too low, and the departure from Vegard's law may be the distortion's.", "Among measured and predicted phases the hull is of Pt3Ga (P4/mbm), Co2Pt7 (Fmmm) and CoPt2 (I4/mmm), and lies 15 meV per atom below the end members in this structure, from which the mixing energy is taken.", "The mixing energy takes the end members on their usual meshes, and would be 15.1 meV per atom with them on the cell's own k-points. In our tests on small cells of metals, the k-points left errors of up to 4 meV per atom in the mixing energy.", "The cell's spins were started in the ferromagnetic order that was found for CoPt3. No other start was tried, so a lower state may exist, and a real alloy's spins may be disordered. The mixing energy is taken from each end member's own lowest state, which for Pt3Ga has no moments.", "The structure is the supercell's average, in CoPt3's symmetry, and the atoms lie up to 0.04 Å from its sites. A learned potential took the relaxation's first steps, and DFT finished it.", "The formation energy is relative to α-Ga, ferromagnetic fcc Co (lower in r²SCAN than its usual form) and fcc Pt."]}, "run_times": {"this_property": ["r²SCAN single point, 9 runs: from 4 s (4 atoms, 686 k-points, light settings) to 38 s (8 atoms, 810 k-points, spin-polarised) on 4 vCPUs, summing to 1.8 min.", "r²SCAN single point (16 atoms, 256 k-points, spin-polarised, light settings): 11 s on 16 vCPUs (AMD EPYC).", "r²SCAN relaxation (4 atoms, 686 k-points, spin-polarised, 4 steps): 11 s on 4 vCPUs (Intel Xeon).", "r²SCAN relaxation (4 atoms, 3,456 k-points, spin-polarised, 4 steps): 35 s on 16 vCPUs (AMD EPYC).", "r²SCAN single point (8 atoms, 810 k-points, spin-polarised): 58 s on 16 vCPUs (Intel Xeon).", "r²SCAN single point with band energies (4 atoms, 3,456 k-points, bands at 140 k-points, spin-polarised): 20 s on 4 vCPUs (Intel Xeon).", "r²SCAN single point with density of states (4 atoms, 2,916 k-points, spin-polarised): 11 s on 4 vCPUs (Intel Xeon).", "r²SCAN+SOC single point with density of states (4 atoms, 2,916 k-points): 83 s on 16 vCPUs (AMD EPYC).", "The learned potential PET-MAD, first guess at the structure, which DFT may not use (4 atoms): 14 s on 4 vCPUs (AMD EPYC).", "r²SCAN single point, 6 runs (4 atoms): from 4 s (686 k-points, light settings) to 13 s (2,000 k-points, spin-polarised) on 4 vCPUs (AMD EPYC), summing to 38 s.", "r²SCAN single point (64 atoms, 5×5×5 k-mesh, spin-polarised): 26 min on 16 vCPUs (AMD EPYC).", "r²SCAN relaxation, 2 runs (4 atoms): 6 s (686 k-points, 4 steps) and 9 s (3,456 k-points, 5 steps) on 4 vCPUs (AMD EPYC).", "r²SCAN relaxation (64 atoms, 60 k-points, spin-polarised, 4 steps): 13 min on 16 vCPUs (AMD EPYC).", "r²SCAN single point with band energies (4 atoms, 686 k-points, bands at 140 k-points): 6 s on 4 vCPUs (AMD EPYC).", "The learned potential PET-OMat, relaxations of the shaken end members, with the choice of their supercell (64 atoms): 51 s on 4 vCPUs (AMD EPYC).", "icet and the learned potential PET-OMat, search for a special quasirandom structure, and its relaxation to start DFT from (64 atoms): 15 s on 4 vCPUs (AMD EPYC).", "Together these used 12 vCPU-hours.", "Of these, the runs added for a random alloy's supercell (methods run: r²SCAN, a learned potential) used 11 vCPU-hours.", "A calculation may also rest on runs that weren't added for it.", "Its runs, timed or not, include those on its pure end members."]}}